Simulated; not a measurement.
{"formula": "SrNi5Ge2", "space_group": "Immm", "property": "plasma frequency and Fermi velocity", "method": {"name": "r²SCAN", "program": "The DFT code and BoltzTraP2 26.3.1", "known_error": "In our tests on 28 metals, its plasma frequencies missed the measured ones by 13% in the median and were mostly too high, most of all in the magnets Fe and FeSn, at 1.7 and 2.6 times the measured."}, "notes": ["BoltzTraP2 interpolated the bands from 755 irreducible k-points. The sums over the Fermi surface are at 300 K, without spin–orbit coupling. The plasma frequency is Drude's, unscreened. All electrons are taken to have one mean free path λ, which isn't calculated. Correlations that make electrons heavier are left out."], "values": {"plasma_frequency_eV": 3.49, "rms_fermi_velocity_1e5_m_per_s": 3.38, "resistivity_times_mean_free_path_1e-16_ohm_m2": 15.0, "lowest_plasma_frequency_eV": 2.88, "highest_plasma_frequency_eV": 4.35, "resistivity_times_mean_free_path_along_best_axis_1e-16_ohm_m2": 10.5, "resistivity_times_mean_free_path_along_worst_axis_1e-16_ohm_m2": 19.5}, "structure": {"cell": {"a": 3.721, "b": 6.674, "c": 9.391}, "sites": [["Sr", "2a", 0, 0, 0], ["Ni", "2d", 0.5, 0, 0.5], ["Ni", "8l", 0, 0.1828, 0.3526], ["Ge", "4j", 0.5, 0, 0.2567]], "relaxed_in": "r²SCAN", "starting_structure": "a calculated one from the Alexandria database"}, "ground_state": {"method": "r²SCAN", "program": "dft", "energy_above_hull_meV_per_atom": 98, "magnetic_order": "none"}, "notes_on_the_results": {"notes": ["The plasma frequency is 4.35 eV along b, 3.05 along a and 2.88 along c, with a root mean square of 3.49. On their own k-mesh, these sums have 0.59 states per eV and atom at the Fermi level.", "The resistivity times λ is 10.5 × 10⁻¹⁶ Ω m² along b, 18.7 along a and 19.5 along c, with a harmonic mean of 15.0."]}, "run_times": {"this_property": ["r²SCAN single point with band energies (8 atoms, 432 k-points, bands at 114 k-points): 32 s on 4 vCPUs (Intel Xeon).", "r²SCAN single point with band energies, 4 runs (8 atoms, 432 k-points): from 10 s (bands at 283 k-points) to 15 s (bands at 320 k-points) on 16 vCPUs (AMD EPYC), summing to 47 s.", "BoltzTraP2, band interpolation and Boltzmann transport, 3 runs (8 atoms, 6 bands): from 5 s (114 irreducible k-points) to 8 s (755 irreducible k-points) on 4 vCPUs (AMD EPYC), summing to 19 s.", "Together these used 16 vCPU-minutes."]}}